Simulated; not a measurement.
{"formula": "CaWF6", "space_group": "R-3", "property": "magnetic ground state among collinear orders", "method": {"name": "r²SCAN+U (U = 3 eV on W)", "program": "dft", "known_error": "On oxides and halides with a U in our tests, it told rightly whether a magnet has a net moment or is an antiferromagnet in 158 of 184, missed measured ordered moments by 0.3 μB on average, and gave an order to 10 of 11 that really have none. Its competing phases and elements may have used one too. Put on one zero, their energies agreed within 0.13 meV per atom in nine of ten, but about one magnetic run in fifty ended in another state."}, "notes": ["The moments are spins alone, and a site's is that within a sphere whose radius is about 0.4 of its atom's shortest bond. That holds only a third to three quarters of a 4d or 5d ion's spin.", "The values with spin–orbit coupling rest on a further run, with no atom moved and the spins started along c. All the others leave it out.", "The gap in r²SCAN+U may be too narrow, but a U on Mo or W can also open a gap in a crystal that is really a metal.", "The magnetic orders were compared without spin–orbit coupling, which is strong on W, and can change which is lowest."], "caution": "Some of these results are doubtful; see the notes after them.", "values": {"magnetic_order": "ferromagnetic", "kind_of_order_is_decided_in_this_method": false, "net_moment_μB_per_formula_unit": 2.0, "magnetisation_T": 0.18, "site_moments_μB": {"W": 0.96}, "with_spin_orbit": {"sizes_of_spin_moments_μB": {"W": 0.93}, "net_spin_moment_μB_per_formula_unit": 1.93}, "without_it_on_the_same_k_points": {"sizes_of_spin_moments_μB": {"W": 0.96}, "net_spin_moment_μB_per_formula_unit": 2.0}, "list_of_orders": [{"order": "parallel spins", "energy_meV_per_magnetic_atom": 0}, {"order": "spins opposed in none of the W–W pairs at 5.51 Å and all at 5.96 Å", "energy_meV_per_magnetic_atom": 0.0}, {"order": "spins opposed in 2/3 of the W–W pairs at 5.51 Å and 1/3 at 5.96 Å", "energy_meV_per_magnetic_atom": 0.1}, {"order": "spins opposed in 2/3 of the W–W pairs at 5.51 Å and 2/3 at 5.96 Å", "energy_meV_per_magnetic_atom": 0.1}]}, "structure": {"cell": {"a": 5.508, "c": 15.131}, "sites": [["Ca", "3a", 0, 0, 0], ["W", "3b", 0, 0, 0.5], ["F", "18f", 0.0263, 0.4051, 0.2453]], "relaxed_in": "r²SCAN+U (U = 3 eV on W)", "starting_structure": "a calculated one from the Materials Project"}, "ground_state": {"method": "r²SCAN+U", "program": "dft", "energy_above_hull_meV_per_atom": 0}, "notes_on_the_results": {"notes": ["By their coarse meshes of k-points, the list's energies can be several meV off.", "The lowest orders that were compared lie within 1 meV per magnetic atom of each other, so in this method the crystal would order only below about 10 K, if at all, unless other pairs of spins couple more strongly.", "In a separate calculation of its elastic constants at 0 K, a strain lowered the structure's energy, so it came out mechanically unstable. These values are for it undistorted.", "The magnetic order is undecided, since the lowest states are too close to rank with confidence. One of them has opposed spins and no net moment, and the values are for another.", "This is the lowest state found from five collinear starts. The list's distances and energies, per W, are from rougher runs with fewer k-points, on the structure relaxed from parallel spins. With the full k-points, and relaxed only where that promised a gain, the best other state lies within 0.1 meV per W of it. The gap depends on the order: in r²SCAN+U and on the same k-points, another state, with opposed spins and no net moment, has a gap that is 0.13 eV wider. The list leaves out the state without moments, which lies at +2234.", "The electrons with a U may settle in several states, and this is the lowest that a search found in this cell."]}}